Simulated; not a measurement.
{"material": "amorphous SiO₂/largely crystalline HfO₂ with an oxide layer of 75% Zr and 25% Na", "family": "dipole layers between amorphous silica and largely crystalline hafnia", "design": {"dopant": "Zr", "codopant": "Na", "share": 25}, "added_cations_1e14_per_cm2": {"Na": 1.81, "Zr": 5.44}, "method": "Learned potentials made this structure. NEP89 quenched the two films, and PET-MAD relaxed them, and then, with every mass set to 25 u, melted the middle of the stack at 5000 K, held it at 3200 K for 4.5 ps, cooled it to 1400 K in 9 ps and then to 100 K, and relaxed it. r²SCAN at 500 eV (PAW, Γ point, dipole correction) then relaxed it for up to 12 steps, towards 0.12 eV/Å. Atoms tagged 0 stayed where the potentials put them, and those tagged 2 moved as one body. The undoped stacks' and crystalline oxides' values were calculated beforehand in the DFT code, with the same PAW files. A threshold shift is the vacuum step of a blank, which is the same stack with a layer of HfO₂, less this stack's.", "check_against_measurements": "This method missed its check: for six elements, differences between mean shifts were 0.32 V off, where 0.25 was allowed and predicting no change gives 0.44. That supports a large change's direction, and not its size. The other quantities are unchecked. No measured shift was compared for Na. No measured shift was compared for Zr.", "limits": "There is no silicon channel, gate metal or fixed charge, and the layer was put at the interface by hand. The potentials have no explicit long-range electrostatics. PET-MAD's energies favour large dipoles more than r²SCAN's do, so it probably exaggerates differences between layers. The slab's free faces can set its gap. The melt's height is fixed by an assumed volume for each oxide, which the added thickness mostly repeats.", "note": "This is one small glass. Its step scatters from glass to glass by 0.6 to 1.2 V, depending on the layer, so only the mean of many is a prediction. A state's shares are as the DFT code divides it among the atoms, and another division would give other shares.", "zero_of_the_shifts": "The blank only adds HfO₂ to HfO₂, which should shift nothing, yet its vacuum step lies 0.26 ± 0.05 V from that of the stack with no layer, for an unknown cause. So the zero of these shifts is unsure by about that much, and those from the blank were mostly more negative than the measured ones.", "threshold_shift_of_all_cells_V": {"mean": -0.462, "standard_error": 0.076, "cells": 128, "mean_from_the_stack_with_no_layer": -0.198}, "r2SCAN": {"vacuum_step_hafnia_less_silica_eV": -0.797, "slab_gap_eV": 4.362, "highest_filled_state_shares": {"Si": 0.0, "O": 0.95, "Hf": 0.04, "Zr": 0.0, "Na": 0.0}, "lowest_empty_state_shares": {"Si": 0.0, "O": 0.44, "Hf": 0.32, "Zr": 0.23, "Na": 0.0}, "threshold_shift_V": -1.135, "largest_force_left_eV_per_angstrom": 0.096, "dopants": {"Na": {"effective_coordination_number": 4.82, "oxygen_bond_angstrom": 2.41, "share_of_its_oxygens_on_Si": 0.73, "share_of_its_oxygens_on_Hf": 0.45}, "Zr": {"effective_coordination_number": 5.74, "oxygen_bond_angstrom": 2.101, "share_of_its_oxygens_on_Si": 0.23, "share_of_its_oxygens_on_Hf": 0.87}}, "Si_O_Si_bridges": 42, "oxygens_on_one_Si": 12, "O_O_bonds": 0}, "structure_from_the_learned_potentials": {"cell_angstrom": [10.5, 10.5, 29.0], "elements": "Si O O O O Si Si O O O Si O Si O O Si Si O Si Si O O O O O O O Si O O Si O O O O O O O Si O Si Si O O Si O Si O O O O Si O O O O Si O O O Si O O Si O O Si O O Si Si Si O Hf Hf O O O O O O O O Hf O Hf O O O O O Hf O Hf O Hf O O O O O Hf Hf O O Hf Hf O O O O O Hf Hf O O O O Hf Hf O O O O Hf Hf O O O O Hf Hf O O Hf Hf O Hf Hf O O O Hf O O O O O Zr Zr O Na Zr O Zr O Zr O O O O O Na O Zr", "tags": "000001011011011100101010101100101100001101100101011011011110000110100100221222121111112221212121122121112212111222111122122112111222222112212211111111111111111111111", "positions_angstrom": [[2.89, 8.423, 5.804], [7.888, 6.806, 6.153], [8.286, 2.009, 7.131], [9.665, 8.575, 5.656], [4.387, 8.602, 5.229], [9.003, 0.636, 12.304], [6.776, 9.222, 8.686], [4.052, 3.493, 9.835], [2.237, 5.26, 10.516], [8.072, 8.752, 7.822], [9.062, 8.715, 13.583], [9.224, 3.507, 9.716], [1.938, 3.24, 6.872], [6.801, 10.354, 9.842], [7.485, 5.205, 13.838], [8.46, 4.976, 9.792], [1.843, 8.073, 8.346], [3.144, 2.26, 6.392], [8.065, 6.088, 12.641], [1.388, 6.0, 6.346], [4.973, 0.305, 12.06], [4.971, 0.527, 5.639], [0.021, 8.964, 14.357], [1.742, 9.541, 5.447], [6.057, 2.187, 10.541], [8.966, 5.626, 8.341], [8.929, 5.422, 11.346], [9.036, 1.798, 15.158], [0.643, 9.047, 7.804], [0.4, 2.81, 6.567], [10.305, 2.294, 9.973], [2.182, 4.626, 6.109], [6.871, 5.41, 9.975], [9.486, 1.251, 13.691], [7.006, 9.18, 5.394], [5.868, 2.868, 6.084], [1.496, 6.551, 7.878], [10.315, 5.756, 6.049], [2.832, 6.755, 10.881], [6.319, 7.91, 9.539], [8.16, 8.385, 6.228], [6.249, 0.705, 11.155], [7.431, 0.909, 12.215], [10.125, 0.452, 6.177], [8.85, 5.644, 6.717], [1.235, 2.892, 10.639], [0.329, 9.528, 6.267], [2.283, 7.934, 9.883], [4.987, 1.571, 8.143], [9.802, 1.338, 11.122], [3.877, 2.851, 13.811], [9.874, 1.693, 7.148], [9.166, 7.144, 13.186], [4.462, 6.588, 10.833], [2.157, 7.042, 5.369], [6.764, 6.916, 12.026], [6.073, 6.714, 10.558], [2.928, 10.356, 14.588], [10.246, 2.792, 15.492], [5.635, 9.435, 7.559], [4.702, 1.822, 6.55], [6.578, 3.609, 8.445], [3.113, 8.473, 7.422], [3.957, 3.534, 15.311], [9.27, 9.55, 12.196], [1.97, 3.516, 8.456], [2.453, 3.776, 9.927], [10.328, 1.296, 8.633], [8.047, 4.34, 6.253], [5.384, 2.754, 9.226], [7.188, 3.207, 6.975], [5.518, 9.542, 5.946], [3.567, 2.043, 21.943], [0.066, 0.572, 23.336], [0.013, 9.546, 16.424], [7.062, 2.042, 21.948], [5.311, 4.53, 23.713], [5.317, 6.971, 23.764], [5.436, 5.817, 19.79], [5.318, 9.779, 23.709], [5.412, 10.284, 15.29], [7.289, 8.467, 18.192], [3.526, 3.39, 18.247], [3.413, 9.878, 19.688], [10.467, 8.489, 18.202], [0.032, 4.634, 19.608], [0.063, 4.57, 21.756], [0.061, 7.294, 21.951], [0.072, 9.821, 21.752], [8.82, 3.471, 20.126], [1.819, 9.776, 23.707], [7.148, 4.406, 15.828], [3.564, 4.571, 21.758], [1.84, 7.317, 18.338], [0.064, 2.045, 21.95], [7.133, 4.549, 19.5], [3.55, 8.735, 17.979], [3.565, 7.291, 21.953], [8.812, 4.53, 23.712], [6.409, 0.424, 17.994], [7.069, 7.29, 21.945], [3.576, 4.814, 19.622], [0.538, 4.458, 16.151], [1.801, 3.36, 20.166], [1.819, 1.718, 23.76], [3.567, 0.572, 23.334], [3.798, 8.992, 15.877], [8.81, 6.974, 23.771], [4.604, 2.217, 16.1], [5.282, 8.83, 20.0], [8.888, 0.611, 19.41], [3.571, 9.816, 21.753], [7.065, 5.824, 23.34], [8.813, 3.16, 22.238], [1.724, 0.646, 20.06], [1.705, 8.302, 16.241], [3.53, 7.566, 14.575], [5.14, 4.665, 15.401], [7.064, 0.574, 23.339], [8.814, 8.41, 22.236], [0.792, 0.418, 17.704], [1.812, 4.526, 23.712], [8.818, 9.783, 23.704], [6.851, 3.458, 17.734], [5.3, 2.169, 18.031], [1.814, 8.407, 22.236], [1.854, 8.564, 20.02], [8.857, 5.86, 19.435], [3.728, 0.905, 18.504], [5.312, 1.723, 23.766], [5.314, 3.162, 22.238], [5.318, 8.408, 22.237], [1.808, 6.969, 23.766], [7.065, 9.82, 21.755], [0.06, 5.822, 23.341], [7.339, 9.916, 19.627], [1.764, 5.868, 19.804], [1.815, 3.16, 22.236], [3.562, 5.822, 23.343], [8.913, 0.434, 16.081], [8.812, 1.723, 23.765], [7.066, 4.568, 21.757], [10.485, 10.013, 19.643], [5.462, 3.195, 19.991], [0.404, 5.997, 17.65], [0.468, 3.434, 18.013], [3.592, 6.246, 18.085], [7.629, 2.592, 15.184], [1.574, 7.489, 14.186], [7.1, 9.528, 16.237], [8.961, 5.214, 16.278], [0.629, 4.863, 12.389], [5.407, 7.324, 18.349], [0.82, 5.775, 14.589], [1.912, 2.044, 18.573], [8.876, 8.322, 16.27], [4.413, 0.924, 13.955], [5.578, 8.033, 16.368], [6.901, 5.957, 17.639], [2.479, 3.963, 15.804], [8.871, 8.707, 20.22], [2.139, 7.057, 12.286], [5.347, 6.472, 13.985], [7.678, 9.158, 14.257], [8.839, 6.811, 17.625]]}, "structure_after_r2SCAN": {"cell_angstrom": [10.5, 10.5, 29.0], "elements": "Si O O O O Si Si O O O Si O Si O O Si Si O Si Si O O O O O O O Si O O Si O O O O O O O Si O Si Si O O Si O Si O O O O Si O O O O Si O O O Si O O Si O O Si O O Si Si Si O Hf Hf O O O O O O O O Hf O Hf O O O O O Hf O Hf O Hf O O O O O Hf Hf O O Hf Hf O O O O O Hf Hf O O O O Hf Hf O O O O Hf Hf O O O O Hf Hf O O Hf Hf O Hf Hf O O O Hf O O O O O Zr Zr O Na Zr O Zr O Zr O O O O O Na O Zr", "tags": "000001011011011100101010101100101100001101100101011011011110000110100100221222121111112221212121122121112212111222111122122112111222222112212211111111111111111111111", "positions_angstrom": [[2.89, 8.423, 5.804], [7.888, 6.806, 6.153], [8.286, 2.009, 7.131], [9.665, 8.575, 5.656], [4.387, 8.602, 5.229], [9.261, 0.521, 12.288], [6.776, 9.222, 8.686], [4.096, 3.408, 9.861], [2.381, 5.274, 10.453], [8.072, 8.752, 7.822], [9.681, 8.612, 13.518], [9.262, 3.476, 9.668], [1.938, 3.24, 6.872], [6.899, 10.37, 9.801], [7.982, 5.176, 13.837], [8.553, 4.954, 9.785], [1.843, 8.073, 8.346], [3.144, 2.26, 6.392], [8.409, 6.088, 12.6], [1.388, 6.0, 6.346], [5.219, 0.222, 12.118], [4.971, 0.527, 5.639], [0.655, 8.811, 14.264], [1.742, 9.541, 5.447], [6.179, 2.147, 10.558], [8.966, 5.626, 8.341], [9.154, 5.422, 11.256], [9.669, 1.642, 15.149], [0.643, 9.047, 7.804], [0.4, 2.81, 6.567], [10.368, 2.302, 9.959], [2.182, 4.626, 6.109], [6.979, 5.372, 10.033], [9.858, 1.111, 13.633], [7.006, 9.18, 5.394], [5.868, 2.868, 6.084], [1.496, 6.551, 7.878], [10.315, 5.756, 6.049], [3.014, 6.75, 10.824], [6.422, 7.91, 9.585], [8.16, 8.385, 6.228], [6.437, 0.665, 11.171], [7.669, 0.746, 12.211], [10.125, 0.452, 6.177], [8.85, 5.644, 6.717], [1.284, 2.924, 10.64], [0.329, 9.528, 6.267], [2.39, 7.918, 9.85], [4.987, 1.571, 8.143], [9.901, 1.329, 11.089], [4.568, 2.796, 13.865], [9.874, 1.693, 7.148], [9.634, 7.051, 13.065], [4.637, 6.569, 10.835], [2.157, 7.042, 5.369], [7.048, 6.891, 12.054], [6.25, 6.709, 10.618], [3.527, 10.338, 14.856], [10.952, 2.578, 15.386], [5.635, 9.435, 7.559], [4.702, 1.822, 6.55], [6.578, 3.609, 8.445], [3.113, 8.473, 7.422], [4.677, 3.416, 15.381], [9.712, 9.476, 12.133], [1.97, 3.516, 8.456], [2.516, 3.763, 9.914], [10.328, 1.296, 8.633], [8.047, 4.34, 6.253], [5.445, 2.702, 9.257], [7.188, 3.207, 6.975], [5.518, 9.542, 5.946], [4.402, 1.71, 21.902], [0.901, 0.24, 23.295], [0.742, 9.386, 16.385], [7.897, 1.709, 21.907], [6.146, 4.197, 23.672], [6.152, 6.638, 23.723], [6.236, 5.525, 19.736], [6.153, 9.446, 23.668], [6.09, 10.102, 15.296], [8.055, 8.213, 18.151], [4.358, 3.144, 18.241], [4.216, 9.613, 19.652], [11.25, 8.271, 18.153], [0.817, 4.347, 19.57], [0.898, 4.237, 21.715], [0.896, 6.961, 21.91], [0.906, 9.488, 21.711], [9.64, 3.178, 20.087], [2.654, 9.444, 23.666], [7.841, 4.31, 15.857], [4.398, 4.238, 21.716], [2.603, 7.059, 18.308], [0.899, 1.712, 21.909], [7.944, 4.266, 19.496], [4.28, 8.485, 17.943], [4.399, 6.958, 21.912], [9.647, 4.197, 23.671], [7.216, 0.173, 17.977], [7.903, 6.957, 21.904], [4.347, 4.564, 19.596], [1.242, 4.225, 16.114], [2.611, 3.077, 20.12], [2.653, 1.385, 23.718], [4.402, 0.239, 23.293], [4.492, 8.827, 15.869], [9.645, 6.641, 23.73], [5.354, 2.059, 16.084], [6.085, 8.536, 19.946], [9.692, 0.319, 19.389], [4.405, 9.483, 21.712], [7.9, 5.491, 23.299], [9.648, 2.827, 22.197], [2.549, 0.369, 20.006], [2.401, 8.099, 16.206], [4.176, 7.529, 14.435], [5.812, 4.572, 15.536], [7.898, 0.242, 23.298], [9.649, 8.077, 22.195], [1.568, 0.2, 17.671], [2.647, 4.193, 23.671], [9.653, 9.45, 23.663], [7.622, 3.261, 17.72], [6.116, 1.926, 18.014], [2.648, 8.074, 22.195], [2.664, 8.279, 19.993], [9.632, 5.568, 19.375], [4.552, 0.638, 18.457], [6.147, 1.39, 23.725], [6.148, 2.829, 22.197], [6.152, 8.075, 22.196], [2.643, 6.636, 23.724], [7.9, 9.487, 21.714], [0.894, 5.489, 23.3], [8.152, 9.619, 19.607], [2.536, 5.602, 19.766], [2.65, 2.827, 22.195], [4.396, 5.489, 23.302], [9.635, 0.276, 16.072], [9.647, 1.39, 23.724], [7.9, 4.235, 21.716], [11.296, 9.745, 19.616], [6.321, 2.846, 19.968], [1.16, 5.762, 17.614], [1.26, 3.179, 17.97], [4.362, 6.002, 18.07], [8.299, 2.488, 15.238], [2.205, 7.317, 14.214], [7.8, 9.328, 16.242], [9.703, 5.046, 16.211], [0.808, 4.975, 12.381], [6.176, 7.056, 18.296], [1.51, 5.558, 14.559], [2.728, 1.783, 18.518], [9.623, 8.14, 16.247], [4.999, 0.842, 14.091], [6.284, 7.821, 16.323], [7.672, 5.76, 17.558], [3.194, 3.79, 15.898], [9.682, 8.398, 20.164], [2.392, 7.057, 12.247], [5.957, 6.358, 14.158], [8.341, 9.039, 14.28], [9.625, 6.617, 17.599]]}, "run_times": ["melt and quench of 2 cells with the learned potential PET-MAD, 64 runs (165 atoms): 2,110 to 6,546 s each on 4 vCPUs (AMD EPYC, Intel Xeon).", "r²SCAN relaxation, 128 runs (165 atoms): 109 to 1,124 s each on 16 vCPUs (AMD EPYC, Intel Xeon).", "HSE06 single point, 4 runs (165 atoms): 453 to 757 s each on 16 vCPUs (AMD EPYC)."]}